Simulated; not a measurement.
{"formula": "Ba2ZrGeO6", "space_group": "Fm-3m", "property": "refractive index and optical absorption", "method": {"name": "r²SCAN by independent particles, moved to HSE06's gap, without excitons, local fields, phonons or spin–orbit coupling", "program": "dft", "known_error": "In our tests on 54 crystals with direct gaps over 1.2 eV, it missed the refractive index measured below the gap by 3% on average, while Abbe numbers were about a quarter too high, and absorption near the edge was often only half the measured."}, "notes": ["The remaining notes are on the crystal's structure and ground state.", "The gap in r²SCAN is typically 20 to 30% too narrow, by our tests."], "structure": {"cell": {"a": 8.088}, "sites": [["Ba", "8c", 0.25, 0.25, 0.25], ["Zr", "4a", 0, 0, 0], ["Ge", "4b", 0.5, 0.5, 0.5], ["O", "24e", 0.2607, 0, 0]], "relaxed_in": "r²SCAN", "starting_structure": "a calculated one from the Alexandria database"}, "values": {"refractive_index_at_long_wavelengths": 2.03, "electronic_permittivity": 4.13, "refractive_index_at_589_nm": 2.07, "abbe_number": 42, "onset_of_direct_absorption_at_1_per_μm_eV": 5.92, "onset_above_band_gap_eV": 0.32, "onset_of_direct_absorption_at_10_per_μm_eV": 6.27, "direct_absorption_at_589_nm_per_μm": 0, "efficiency_of_an_ideal_solar_cell_0.5_μm_thick_by_direct_absorption_percent": 0.0}, "ground_state": {"method": "r²SCAN", "program": "dft", "energy_above_hull_meV_per_atom": 32, "magnetic_order": "none"}, "notes_on_the_results": {"notes": ["Every transition is moved up by 1.11 eV, which makes the least direct gap 5.65 eV, as in HSE06. The band gap in HSE06 is 5.60 eV, and without phonons nothing is absorbed between the two.", "The transition across r²SCAN's least direct gap, at X, is forbidden or nearly so: its Kane energy 2|p|²/m is under 0.01 eV. The first transition at that point whose mean Kane energy is 1 eV or more lies 0.69 eV higher.", "Up to 13 eV, the mean ε₂, smoothed by 0.1 eV, has peaks of 8.0 at 7.1 eV and 6.6 at 11.0 eV.", "The onsets share the error of HSE06's gap. In our tests on crystals other than halides to which it gave 4 to 6 eV, HSE06 missed 14 measured band gaps by 0.4 eV on average, nearly always too narrow, and 28 edges of absorption by as much, either way."]}, "run_times": {"this_property": ["HSE06 single point (10 atoms, 4×4×4 k-mesh): 8 s on 16 vCPUs (AMD EPYC).", "r²SCAN single point with independent-particle optics (10 atoms, 5×5×5 k-mesh, 86 bands, k·p interpolation between the k-points): 19 s on 4 vCPUs (AMD EPYC).", "r²SCAN single point with independent-particle optics (10 atoms, 5×5×5 k-mesh, 1 k-point for the optics, 35 empty bands): 7 s on 4 vCPUs (AMD EPYC).", "Together these used 3.9 vCPU-minutes."]}}